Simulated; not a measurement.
{"formula": "Ba2MgIn6", "space_group": "P-3m1", "property": "surface energy and work function", "of": {"face": "(0 0 0 1)", "termination": "half a plane of Mg, with Ba at 0.96 Å beneath it as cut"}, "method": {"name": "r²SCAN on a slab", "program": "dft"}, "notes": ["The cut leaves half of one plane on each side, and a face that ends in a whole plane can have very different values.", "The cut breaks 15.2 Ba–In (3.74 Å), 7.6 Ba–Ba (4.34 Å), 7.6 Ba–Mg (4.01 Å) and 7.6 Mg–In (3.07 Å) bonds per nm², for the two new faces together.", "The slab is bare and stoichiometric. A learned potential (PET-OMat) chose its cut and starting positions, from which r²SCAN relaxed it."], "caution": "Some of these results are doubtful; see the notes after them.", "values": {"surface_energy_J_per_m2": null, "work_function_eV": null}, "structure": {"cell": {"a": 6.747, "c": 6.799}, "sites": [["Ba", "2d", "1/3", "2/3", 0.1409], ["Mg", "1a", 0, 0, 0], ["In", "6i", 0.1754, 0.8246, 0.663]], "relaxed_in": "r²SCAN", "starting_structure": "a calculated one from the Alexandria database", "slab": {"atoms": 36, "thickness_A": 13.6, "surface_cell": {"a": 6.75, "b": 11.69, "gamma": 90.0}}}, "ground_state": {"method": "r²SCAN", "program": "dft", "energy_above_hull_meV_per_atom": 59, "magnetic_order": "none"}, "notes_on_the_results": {"notes": ["More than 3.5 Å below the face, neighbouring atoms move 0.5 Å against each other as the slab relaxes, so it may no longer be a piece of this crystal. So its figures are unreliable, and none is given as a value."], "on_the_method": {"known_error": "None applies, since it gives no value."}}, "run_times": {"this_property": ["The learned potential PET-OMat, first guess at the structure, which DFT may not use (9 atoms): 9 s on 4 vCPUs (AMD EPYC).", "The learned potential PET-OMat, screening and relaxations of candidate slabs, 3 runs (at most 112 atoms): from 41 s (1 face) to 2.2 min (13 faces) on 16 vCPUs, summing to 3.7 min.", "r²SCAN relaxation in a fixed cell, 5 runs (cell with vacuum): from 18 s (18 atoms, 36 k-points, 5 steps) to 3.8 min (54 atoms, 12 k-points, 7 steps) on 16 vCPUs, summing to 8.1 min.", "r²SCAN single point, 10 runs: from 14 s (9 atoms, 810 k-points) to 3.2 min (54 atoms, 24 k-points, cell with vacuum) on 16 vCPUs, summing to 10 min.", "Together these used 5.8 vCPU-hours.", "These runs were for 5 cuts of its faces together."]}}